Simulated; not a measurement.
{"formula": "Ba3Pd2Sb3", "space_group": "Cmcm", "property": "plasma frequency and Fermi velocity", "method": {"name": "r²SCAN+rVV10", "program": "The DFT code and BoltzTraP2 26.3.1", "known_error": "In our tests on 28 metals, its plasma frequencies missed the measured ones by 13% in the median and were mostly too high, most of all in the magnets Fe and FeSn, at 1.7 and 2.6 times the measured."}, "notes": ["BoltzTraP2 interpolated the bands from 220 irreducible k-points. The sums over the Fermi surface are at 300 K, without spin–orbit coupling. The plasma frequency is Drude's, unscreened. All electrons are taken to have one mean free path λ, which isn't calculated. Correlations that make electrons heavier are left out."], "structure": {"cell": {"a": 4.579, "b": 12.463, "c": 17.661}, "sites": [["Ba", "4c", 0, 0.062, 0.25], ["Ba", "8f", 0, 0.3551, 0.0942], ["Pd", "8f", 0, 0.3545, 0.6248], ["Sb", "4c", 0, 0.7735, 0.25], ["Sb", "8f", 0, 0.0826, 0.0567]], "relaxed_in": "r²SCAN+rVV10", "starting_structure": "a calculated one from the Alexandria database"}, "values": {"plasma_frequency_eV": 1.98, "rms_fermi_velocity_1e5_m_per_s": 4.75, "resistivity_times_mean_free_path_1e-16_ohm_m2": 62.2, "lowest_plasma_frequency_eV": 0.44, "highest_plasma_frequency_eV": 3.14, "resistivity_times_mean_free_path_along_best_axis_1e-16_ohm_m2": 25.8, "resistivity_times_mean_free_path_along_worst_axis_1e-16_ohm_m2": null}, "ground_state": {"method": "r²SCAN+rVV10", "program": "dft", "energy_above_hull_meV_per_atom": 20, "magnetic_order": "none"}, "notes_on_the_results": {"notes": ["The plasma frequency is 3.14 eV along a, 1.31 along c and 0.44 along b, with a root mean square of 1.98. On their own k-mesh, these sums have 0.21 states per eV and atom at the Fermi level.", "The resistivity times λ is 25.8 × 10⁻¹⁶ Ω m² along a, 119 along c and 1100 along b, with a harmonic mean of 62.2. A product of over 999 isn't given as a value, since it is only rough, and the k-mesh's noise can make it far too low."]}, "run_times": {"this_property": ["r²SCAN+rVV10 single point with band energies, 5 runs (16 atoms, 120 k-points): from 22 s (bands at 42 k-points) to 61 s (bands at 320 k-points) on 16 vCPUs (AMD EPYC), summing to 3.7 min.", "BoltzTraP2, band interpolation and Boltzmann transport, 3 runs (16 atoms): from 4 s (7 bands, 42 irreducible k-points) to 4 s (8 bands, 220 irreducible k-points) on 4 vCPUs (AMD EPYC), summing to 12 s.", "Together these used 60 vCPU-minutes."]}}